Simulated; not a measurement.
{"formula": "ScZrNi10", "space_group": "Pmmm", "property": "plasma frequency and Fermi velocity", "method": {"name": "r²SCAN", "program": "The DFT code and BoltzTraP2 26.3.1", "known_error": "In our tests on 28 metals, its plasma frequencies missed the measured ones by 13% in the median and were mostly too high, most of all in the magnets Fe and FeSn, at 1.7 and 2.6 times the measured."}, "notes": ["BoltzTraP2 interpolated the bands from 584 irreducible k-points. The sums over the Fermi surface are at 300 K, without spin–orbit coupling. The plasma frequency is Drude's, unscreened. All electrons are taken to have one mean free path λ, which isn't calculated. Correlations that make electrons heavier are left out.", "These are the figures of the magnetic order that is given, and can change much with that order."], "caution": "The crystal's structure or ground state is in some doubt; see the notes after the results.", "values": {"plasma_frequency_eV": 3.94, "rms_fermi_velocity_1e5_m_per_s": 3.3, "resistivity_times_mean_free_path_1e-16_ohm_m2": 11.9, "lowest_plasma_frequency_eV": 3.64, "highest_plasma_frequency_eV": 4.28, "resistivity_times_mean_free_path_along_best_axis_1e-16_ohm_m2": 10.0, "resistivity_times_mean_free_path_along_worst_axis_1e-16_ohm_m2": 13.9, "spin_polarisation_of_current_percent": 13}, "structure": {"cell": {"a": 3.915, "b": 4.702, "c": 8.141}, "sites": [["Sc", "1a", 0, 0, 0], ["Zr", "1g", 0, 0.5, 0.5], ["Ni", "1d", 0.5, 0, 0.5], ["Ni", "1f", 0.5, 0.5, 0], ["Ni", "2q", 0, 0, 0.3333], ["Ni", "2r", 0, 0.5, 0.1666], ["Ni", "4v", 0.5, 0.2515, 0.2515]], "relaxed_in": "r²SCAN", "starting_structure": "a calculated one from the Alexandria database"}, "ground_state": {"method": "r²SCAN", "program": "dft", "energy_above_hull_meV_per_atom": 22, "magnetic_order": "ferromagnetic"}, "notes_on_the_results": {"notes": ["The plasma frequency is 4.28 eV along a, 3.86 along b and 3.64 along c, with a root mean square of 3.94.", "The resistivity times λ is 10.0 × 10⁻¹⁶ Ω m² along a, 12.5 along b and 13.9 along c, with a harmonic mean of 11.9.", "The mean plasma frequency is 2.95 eV for the majority spin and 2.60 eV for the minority spin, which add in squares. In these sums the two spins have 0.20 and 0.48 states per eV and atom, with root-mean-square velocities of 4.59 and 2.59 × 10⁵ m/s. With one relaxation time, the current's spin polarisation is 13%, in favour of the majority spin.", "The remaining notes are on the crystal's structure and ground state.", "DFT often gives a metal weak moments that the real one lacks, so this one's may not be real."]}, "run_times": {"this_property": ["r²SCAN single point with band energies, 6 runs (12 atoms, 600 k-points, spin-polarised): from 27 s (bands at 92 k-points) to 49 s (bands at 320 k-points) on 16 vCPUs (AMD EPYC), summing to 3.5 min.", "BoltzTraP2, band interpolation and Boltzmann transport, 3 runs (12 atoms, 24 bands): from 6 s (92 irreducible k-points) to 14 s (584 irreducible k-points) on 4 vCPUs (Intel Xeon), summing to 27 s.", "Together these used 57 vCPU-minutes."]}}